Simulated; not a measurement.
{"formula": "V2Rh5Si", "space_group": "Pbam", "property": "relaxed structure and formation energy", "method": {"name": "r²SCAN", "program": "dft", "known_error": "On magnetic metals in our tests, it missed measured formation enthalpies by 0.08 eV per atom and volumes by 2% on average. Its competing phases and elements may have used any of our builds. Put on one zero, their energies agreed within 0.13 meV per atom in nine of ten, but about one magnetic run in fifty ended in another state."}, "notes": ["A learned potential took the relaxation's first steps, and DFT finished it. No distortion of lower symmetry was looked for, except any that an order of spins or orbitals brings, so the crystal may be unstable against one.", "The hull is built from a list of measured and predicted phases of these elements, in the same method. Most of those were relaxed by a learned potential and then loosely by DFT, which in a few left the potential's cell as it was.", "In our tests the cohesive energies of 22 transition metals missed by 0.4 eV per atom on average, and a compound carries its elements' errors in proportion.", "The states at the Fermi level are averaged over about 0.1 eV.", "A label such as Rh1 counts that element's sites, in the structure's order.", "The formation energy is relative to bcc V, fcc Rh and diamond Si.", "Our list of phases has no other structure of this formula, so none was compared.", "r²SCAN can give a metal moments that are too large, or that the real one lacks, and can choose the wrong order."], "structure": {"cell": {"a": 5.307, "b": 10.334, "c": 3.89}, "sites": [["V", "4g", 0.173, 0.143, 0], ["Rh", "2b", 0, 0, 0.5], ["Rh", "4g", 0.1841, 0.3964, 0], ["Rh", "4h", 0.0759, 0.7384, 0.5], ["Si", "2d", 0, 0.5, 0.5]], "relaxed_in": "r²SCAN", "before_relaxation": {"source": "a calculated one from the Alexandria database", "space_group": "Pbam", "cell": {"a": 5.345, "b": 10.4, "c": 3.93}, "sites": [["V", "4g", 0.1711, 0.1433, 0], ["Rh", "2b", 0, 0, 0.5], ["Rh", "4g", 0.1846, 0.396, 0], ["Rh", "4h", 0.0775, 0.7376, 0.5], ["Si", "2d", 0, 0.5, 0.5]]}}, "values": {"formation_energy_eV_per_atom": -0.594, "energy_above_hull_meV_per_atom": 0, "cohesive_energy_eV_per_atom": 5.75, "band_gap_eV": 0.0, "states_at_fermi_level_per_eV_per_atom": 0.76, "unenhanced_sommerfeld_coefficient_mJ_per_K2_per_mol_of_atoms": 1.79, "density_g_per_cm3": 10.03, "volume_Å3_per_atom": 13.33, "magnetic_order": "antiferromagnetic", "kind_of_order_is_decided_in_this_method": true, "net_moment_μB_per_formula_unit": 0.0, "dimensions_of_bonding": 3, "is_polar": false, "nearest_neighbours_Å": {"Rh–Si": 2.43, "V–Rh": 2.56}, "neighbours": {"V": "10 Rh at 2.56 to 2.74 Å and 2 Si at 3.00 Å [distorted cuboctahedron]", "Rh1": "4 V at 2.61 Å, 2 Si at 2.65 Å and 6 Rh (2 at 2.73 and 4 at 2.78 Å) [cuboctahedron]", "Rh2": "2 Si at 2.43 Å, 4 V at 2.62 to 2.74 Å and 7 Rh at 2.76 to 2.90 Å", "Rh3": "1 Si at 2.50 Å, 4 V (2 at 2.56 and 2 at 2.65 Å) and 7 Rh at 2.66 to 2.84 Å [cuboctahedron]", "Si": "8 Rh (4 at 2.43, 2 at 2.50 and 2 at 2.65 Å) and 4 V at 3.00 Å [distorted cuboctahedron]"}, "shortest_distances_of_other_pairs_Å": {"V–V": 3.45, "Si–Si": 3.89}, "lowest_mixture_of_other_formulas": [{"formula": "VRh3", "space_group": "P6_3/mmc", "share_of_atoms": 0.405, "formation_energy_eV_per_atom": -0.424, "structure_is_from": "the Materials Project"}, {"formula": "V5Rh6Si", "space_group": "Immm", "share_of_atoms": 0.357, "formation_energy_eV_per_atom": -0.566, "structure_is_by_analogy": true}, {"formula": "Rh3Si2", "space_group": "P-3m1", "share_of_atoms": 0.238, "formation_energy_eV_per_atom": -0.858, "structure_is_from": "the Materials Project"}], "energy_above_that_mixture_meV_per_atom": -16}, "notes_on_the_results": {"notes": ["The VRh₃ in the mixture lies 9 meV per atom below a measured form, which is in space group Pm-3m (COD 1523066).", "The relaxed crystal is itself among the listed phases, one from Alexandria."]}, "run_times": {"relaxation_and_ground_state": ["The learned potential PET-OMat, first guess at the structure, which DFT may not use (16 atoms): 9 s on 4 vCPUs (AMD EPYC).", "r²SCAN single point, 16 runs: from 12 s (16 atoms, 48 k-points, spin-polarised) to 4.6 min (32 atoms, 100 k-points, spin-polarised, light settings) on 4 vCPUs, summing to 25 min.", "r²SCAN single point (32 atoms, 112 k-points, spin-polarised, light settings): 5 s on one H100 GPU.", "r²SCAN single point, 2 runs (spin-polarised): 28 s (16 atoms, 420 k-points) and 74 s (32 atoms, 216 k-points) on 16 vCPUs.", "r²SCAN relaxation (16 atoms, 180 k-points, spin-polarised, 6 steps): 4 s on one H100 GPU.", "r²SCAN relaxation, 2 runs (32 atoms, spin-polarised): 1.7 min (120 k-points, 6 steps) and 3.8 min (210 k-points, 4 steps) on 16 vCPUs (AMD EPYC).", "r²SCAN single point (16 atoms, 216 k-points, spin-polarised, light settings): 6.5 min on 4 vCPUs (Intel Xeon Platinum 8375C).", "r²SCAN single point with band energies (32 atoms, 210 k-points, bands at 129 k-points, spin-polarised): 2.3 min on 16 vCPUs (AMD EPYC).", "Together these used 4.6 vCPU-hours and 9 s of an H100."]}}